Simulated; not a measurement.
{"formula": "BaCaMg10", "space_group": "Pmmm", "property": "optical response and colour of a metal", "method": {"name": "r²SCAN", "program": "dft", "known_error": "In our tests on 21 metals, its reflectance near 633 nm missed the measured one by 4 percentage points in the median, but by 19 to 28 in copper, TiN and AuAl₂, and in an earlier test by 38 in VN."}, "notes": ["The spectrum is that of independent particles, without local fields or spin–orbit coupling. The free electrons' damping isn't calculated, but taken as 0.1 eV. The transitions between bands are smeared by 0.1 eV, and their lifetimes, which would smooth peaks and dips, are left out.", "A reflectance is a flat surface's at normal incidence, and the colour is that of its mirror reflection in daylight. They and ε are means over polarisations. The film is free-standing and has that mean ε, and the sunlight is AM1.5G. The sphere is far smaller than the wavelength, and a value for a range is a mean over photon energy.", "The lowest plasmon is taken as the first energy at which ε₁ rises through zero with an ε₂ under 2, or under 5 if that zero is sharp. The strongest peak of energy loss can lie far higher. Over 8 eV ε₁ often grazes zero, so the plasmon can be many eV wide, and another zero could have counted. Its energy hasn't been tested against measurement."], "values": {"unscreened_plasma_energy_of_free_electrons_eV": 4.35, "least_unscreened_plasma_energy_over_polarisations_eV": 3.88, "polarisation_of_plasmon_and_onset": "along a", "lowest_plasmon_eV": 9.68, "interband_onset_eV": null, "reflectance_percent": {"450 nm": 74, "550 nm": 75, "633 nm": 75, "650 nm": 76}, "permittivity_at_633_nm": {"ε1": -18, "ε2": 16}, "interband_ε2": {"0.5 eV": 58, "0.75 eV": 41, "1 eV": 39, "1.25 eV": 35, "1.5 eV": 31, "2 eV": 15, "3 eV": 5.3, "5 eV": 1.3}, "plasmonic_quality_−ε1/ε2_at_633_nm": 1.1, "colour_CIELAB": {"L*": 89, "a*": 1, "b*": 1, "C*": 1}, "sunlight_absorbed_by_an_opaque_piece_percent": 26, "daylight_through_a_10_nm_film_percent": 28, "width_of_hyperbolic_range_eV": 0.0, "absorption_of_a_small_sphere_in_water_um2_per_um3": {"400 to 700 nm": 15, "700 to 1350 nm": 3.7}, "mean_interband_ε2_from_800_to_2500_nm": 38}, "structure": {"cell": {"a": 5.026, "b": 6.192, "c": 10.772}, "sites": [["Ba", "1a", 0, 0, 0], ["Ca", "1g", 0, 0.5, 0.5], ["Mg", "1d", 0.5, 0, 0.5], ["Mg", "1f", 0.5, 0.5, 0], ["Mg", "2q", 0, 0, 0.342], ["Mg", "2r", 0, 0.5, 0.1774], ["Mg", "4v", 0.5, 0.2526, 0.2558]], "relaxed_in": "r²SCAN", "starting_structure": "a calculated one from the Alexandria database"}, "ground_state": {"method": "r²SCAN", "program": "dft", "energy_above_hull_meV_per_atom": 44, "magnetic_order": "none"}, "notes_on_the_results": {"notes": ["The free electrons' plasma energy is 4.35 eV (5.0 along a, 4.1 along b and 3.9 along c). The plasmon is given for light polarised along a, where the crystal conducts best. With the transitions between bands, the lowest plasmon lies at 9.68 eV, where that polarisation's ε₁ rises through zero and ε₂, with the free electrons' part, is 0.11.", "For light polarised along a, the ε₂ of the transitions between bands is already over 1 at 0.3 eV, the lowest energy that is looked at, so no onset is given. A clear window, in which it stays under 1 just above the plasmon, is looked for only where the plasmon lies under 5 eV.", "At 633 nm, depending on the polarisation, it reflects 80% along a, 72% along b and 74% along c, a contrast of 8 points.", "Between 0.5 and 5 eV, a small sphere of it in water absorbs with its most prominent peak at 4.96 eV, where its cross-section for each volume is 363 μm² per μm³ and ε is −3.1 + 1.2i. The sphere's plasmon needs ε₁ near −3.5 and a small ε₂."]}, "run_times": {"this_property": ["r²SCAN single point with independent-particle optics (12 atoms, 180 k-points, 90-point k-mesh for the optics, 164 bands, k·p interpolation between the k-points): 2.4 min on 4 vCPUs (AMD EPYC)."]}}